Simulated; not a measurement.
{"material": "P4/nmm LaOF(001) on Fm-3m Al(100)", "what": "A dielectric film's permittivity, and the inverse capacitance of its ideal interface, calculated in r²SCAN+rVV10", "check_against_measurements": "The interface capacitance from this method failed its check against measurements, so it is only an ideal, abrupt interface's and shouldn't be taken for a real device's. On six measured capacitors it did worse than guessing, being about 60 m²/F too low for two of amorphous Al₂O₃, for which sapphire stood in, and from 7 too low to 9 too high for the others. The permittivities were far better than guessing, but also missed the bars that were set beforehand: the static one through a few crystals with soft modes, and the electronic one narrowly.", "cell": {"method": "Both lattices are from r²SCAN+rVV10 in VASP, and the electrode is strained to fit the film. This is the pair's smallest fit, whose faces needn't be those that would grow. The learned potential PET-MAD, with D3's dispersion, relaxed 32 placings and chose the endings and how the two lie. r²SCAN+rVV10 in our DFT code then relaxed the stack to 0.01 eV/Å, within any symmetry that it nearly had, and with the electrode's last 3 Å held where that potential left it. The DFT runs have no spin. It wasn't searched for unstable modes, and nothing tests whether the two would react.", "film": {"bulk_lattice_lengths_A": [4.059, 4.059, 5.797], "atoms": 24, "thickness_between_outer_atoms_A": 22.4, "plane_at_the_interface_before_relaxing": "1 F"}, "electrode": {"bulk_lattice_lengths_A": [3.978, 3.978, 3.978], "atoms": 10, "thickness_between_outer_atoms_A": 8.1, "plane_at_the_interface_before_relaxing": "2 Al", "strain_in_the_plane": "+2.0% and +2.0%"}, "shortest_distance_across": "1.85 Å, from the electrode's Al to the film's F"}, "definitions": "The permittivity is along the film's normal. For a film of thickness t, 1/C per area is t/(ε ε₀) plus this one interface's inverse capacitance, and a capacitor's other interface adds its own. t counts from where the film would begin if all its atoms had the density of its middle, and each Å by which that plane is moved into the film adds 11.29/ε m²/F. A negative value only means that the film acts thinner than t. The added oxide thickness is the same quantity in Å of SiO₂. The electrode's imperfect screening is included. A small part of that, the Fermi level's rise within its bands, was worked out from its levels outside the program. Here t counts from 1.31 Å above the electrode's highest atom. Our DFT code's own output counts t from the input's dielectric_boundary, midway between the two sides, and lacks that small part, so it prints another value.", "with_relaxed_ions": {"method": "r²SCAN+rVV10, on 7×7 k-points with 0.15 eV of Gaussian smearing. A charged sheet over the film draws in 3×10¹² electrons per cm², and the values come from a straight line through the potential's change in the film. The ions relax in its field, at 0 K, with the film free along its normal and in shear but clamped in its plane. Constant forces cancel those that the first relaxation left.", "program": "Our DFT code (PAW, 500 eV)", "known_error": "The permittivity was a median of 4% from measurements at room temperature, on 39 crystals, but four of the five measured above 30 came out 18 to 110% too high. The inverse capacitance failed its check, and in trials on about 40 stacks a thicker film, a tighter relaxation or an electrode's finer k-mesh moved it by up to 0.8 m²/F, but for one that then fell into another structure.", "warnings": ["Some of these results are doubtful; see the notes after them."], "errors_from_the_lines_bend_and_any_leak_alone": {"permittivity": 0.5, "inverse_capacitance_m2_per_F": 0.6}, "static_permittivity": 10.7, "inverse_interface_capacitance_m2_per_F": 1.1, "added_oxide_thickness_A": 0.4, "notes_on_the_results": {"warnings": ["The gate stack's results may be inaccurate because the permittivity varies by 4.9% near the middle of the film. Use a thicker film of one material."]}}, "with_frozen_ions": {"method": "r²SCAN+rVV10, on 7×7 k-points with 0.15 eV of Gaussian smearing. A charged sheet over the film draws in 3×10¹² electrons per cm², and the values come from a straight line through the potential's change in the film. The ions are frozen.", "program": "Our DFT code (PAW, 500 eV)", "known_error": "The permittivity was 5% too high on average, against 36 measured crystals. This inverse capacitance wasn't compared with measurements. A k-mesh twice as fine moved it by up to 0.3 m²/F on ten electrodes. VASP repeated it within 0.5 on five of the six stacks that had a value in both codes.", "warnings": ["Some of these results are doubtful; see the notes after them."], "errors_from_the_lines_bend_and_any_leak_alone": {"permittivity": 0.06, "inverse_capacitance_m2_per_F": 0.8}, "electronic_permittivity": 3.15, "inverse_interface_capacitance_m2_per_F": -0.8, "added_oxide_thickness_A": -0.3, "notes_on_the_results": {"warnings": ["The gate stack's results may be inaccurate because the permittivity varies by 1.9% near the middle of the film. Use a thicker film of one material."]}}, "bulk_crystal": {"method": "The dielectric response of the film's bulk crystal in r²SCAN+rVV10, along the film's normal, at 0 K and in a fixed cell", "program": "our DFT code", "known_error": "Against measurements, the electronic value was 5% too high on average (41 crystals). The static one was a median of 5% off (43), but up to 60% too high where a mode is soft, and over three times too high in rutile.", "pressure_at_this_lattice_GPa": 0.3, "static_permittivity": 10.7, "electronic_permittivity": 3.15}, "structure": {"about": "As relaxed above. The first 24 atoms are the film's.", "cell_in_the_plane_A": [[4.059, 0.0], [0.0, 4.059]], "symbols": "F La O O La F F La O O La F F La O O La F F La O O La F Al Al Al Al Al Al Al Al Al Al", "positions_A": "0.00 4.07 38.36; 4.06 2.04 37.02; 4.06 0.01 35.62; 2.03 2.04 35.89; 2.03 4.07 34.49; 0.01 0.01 32.78; 2.03 2.04 32.90; 0.00 2.04 31.19; 0.00 0.01 29.91; 2.03 2.04 29.95; 2.03 0.01 28.68; 0.00 0.01 27.02; 2.03 2.04 27.04; 0.00 2.04 25.39; 0.00 0.01 24.12; 2.03 2.04 24.13; 2.03 0.01 22.87; 0.00 0.01 21.22; 2.03 2.04 21.24; 4.06 2.04 19.58; 0.02 0.01 18.31; 2.02 2.04 18.35; 2.07 0.01 17.10; 3.53 2.04 15.98; 1.52 0.01 6.00; 1.52 2.04 8.00; 1.52 0.01 9.98; 1.52 2.04 12.00; 1.51 0.01 13.83; 3.55 2.04 6.00; 3.55 0.01 8.00; 3.55 2.04 10.01; 3.55 0.01 12.00; 3.56 2.04 14.13"}, "run_times": ["structure search with the learned potential PET-MAD and D3 (34 atoms): 57 s on 16 vCPUs (Intel Xeon).", "r²SCAN+rVV10 relaxation of the stack in our DFT code (34 atoms): 82 s on 16 vCPUs (AMD EPYC).", "r²SCAN+rVV10 gating of the stack with frozen ions in our DFT code (34 atoms): 126 s on 16 vCPUs (AMD EPYC).", "r²SCAN+rVV10 gating of the stack with relaxed ions in our DFT code (34 atoms): 521 s on 16 vCPUs (AMD EPYC).", "r²SCAN+rVV10 dielectric response of the bulk crystal in our DFT code (6 atoms): 29 s on 16 vCPUs (AMD EPYC)."]}